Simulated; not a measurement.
{"formula": "Ag2GeS3", "space_group": "Cmc2_1", "property": "core-level shift in X-ray photoemission", "of": {"line": "Ge 3d", "reference": "germanium, in space group 227"}, "method": {"name": "r²SCAN without spin–orbit coupling, with a core electron taken out of one atom in a supercell of 48 atoms, and the valence electrons relaxed (ΔSCF). Our own script subtracts the reference crystal's result", "program": "VASP 6.6.1, with our DFT code and pydefect 0.10.1 for a charged supercell's images", "known_error": "In our tests on 31 lines of mostly covalent crystals with a gap and no oxygen or halogen, it missed the measured shifts by 0.3 eV on average, usually too high, and by about 0.9 in diamond, AlN and ZnS, while in ionic oxides most shifts were about 1 eV too high."}, "notes": ["The hole leaves the supercell charged. The screening part includes a correction of +0.27 eV for its periodic images, with the electrons' permittivity of 6.8 to 7.6 that our DFT code gives in r²SCAN.", "Counted from the valence band's top, as the known error's measurements of such crystals are too, a shift tells as much of that top as of the atom's charge. Counted from the Fermi level, as most spectra are, the line would lie higher by up to that top's real distance from the conduction band. The top is r²SCAN's, whose error differs between kinds of state, so a small shift between two crystals with unlike tops may be the functional's.", "The reference is counted from its valence band's top, so the shift is higher than it would be from its Fermi level, by up to its gap. The reference's hole is corrected for its periodic images, and that is subtracted with it.", "A positive shift is a higher binding energy than the reference's. The initial-state part is from the level's depth in the ground state, and the screening part is positive where the hole is screened less well than in the reference. Satellites, vibrations and surfaces are left out.", "The level's depth is from the crystal's own cell, and the screening part from two runs of the supercell with the same settings, with the hole and without. There the hole's atom is a species of its own, and the others may have softer PAW files.", "The reference was calculated at its measured structure.", "The remaining notes are on the crystal's structure and ground state.", "r²SCAN puts Cu's and Ag's filled d levels too high, so such a compound's gap is typically 0.6 to 1.1 eV too narrow, and can close."], "caution": "The crystal's structure or ground state is in some doubt; see the notes after the results.", "values": {"binding_energy_from_the_valence_band_top_eV": 30.28, "binding_energy_shift_eV": 0.92, "initial_state_part_eV": 0.69, "screening_part_eV": 0.23, "counted_from": "the valence band's top", "reference_counted_from": "the valence band's top"}, "structure": {"cell": {"a": 11.814, "b": 7.04, "c": 6.451}, "sites": [["Ag", "8b", 0.1549, 0.1475, 0], ["Ge", "4a", 0, 0.3407, 0.4713], ["S", "4a", 0, 0.3592, 0.8348], ["S", "8b", 0.1565, 0.1956, 0.3889]], "relaxed_in": "r²SCAN", "starting_structure": "a calculated one from the Materials Project"}, "ground_state": {"method": "r²SCAN", "program": "our DFT code", "energy_above_hull_meV_per_atom": 5, "magnetic_order": "none"}, "notes_on_the_results": {"notes": ["The remaining notes are on the crystal's structure and ground state.", "The crystal lies 5 meV per atom above another structure of this formula, one from our own calculations in space group Cc."]}, "run_times": {"this_property": ["Our DFT code, r²SCAN DFPT permittivity and Born charges with their ground state (12 atoms, 120 k-points, further k-points of its own for the field's response): 94 s on 16 vCPUs (AMD EPYC).", "Our DFT code, r²SCAN DFPT permittivity and Born charges with their ground state (2 atoms, 9×9×9 k-mesh, 9×9×9 k-mesh for the density and further k-points of its own for the field's response): 6 s on 4 vCPUs (AMD EPYC).", "pydefect, image-charge correction, 2 runs: 2 to 3 s each on 4 vCPUs (AMD EPYC).", "Its runs, timed or not, include those on its reference."]}}